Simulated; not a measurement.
{"formula": "Pd7ZnSb2As2", "space_group": "I4/mmm", "property": "orbital make-up of the electronic states", "method": {"name": "r²SCAN, with Löwdin's projections of the states", "program": "our DFT code", "known_error": "In our tests on 61 crystals, our DFT code and VASP agreed within 0.05 eV on a centre and 1 point on a share nine times in ten, but another choice of orbitals often changes a share by 10 to 60% of itself, and typically moves a centre by 0.1 eV, or by 0.3 for an early metal's d and 0.7 for a metal's p."}, "notes": ["Our DFT code projects the states on free atoms' orbitals, made orthogonal by Löwdin's method, and our own script averages over energy, so counts and shares are approximate.", "A shell's centre is the mean energy of the middle 80% of its filled states, over all its element's atoms, and its marks are the means around their 10% and 90% points. Its count includes its share of the bonds, so a formally empty shell has one too.", "In our tests against measurement (in arXiv:1505.05245 and arXiv:2007.11150), r²SCAN put the d states of Zn and Cd 1.6 to 3.2 eV too high.", "Energies are from the Fermi level, and states are counted down to −12 eV, or −17 for Zn 3d, Sb 5s, Sb 5p, As 4s and As 4p. A shell may have gaps between its marks, so its centre is a mean and needn't be a level. Weight in a distant band can pull a mark far out, and the centre too.", "Densities of states are of both spins, and are converged to about 5%, except beside narrow peaks and in dips. Those at the Fermi level are averaged over about 0.1 eV, so beside a steep edge they take in its tail.", "The rest of the states lies in shells that aren't named, such as most elements' outer s, or in no orbital, as between the atoms. Most metals' empty p shells aren't projected on, so their neighbours' counts and shares take in part of that weight.", "These states are calculated without spin–orbit coupling, which would split Sb 5p."], "values": {"filled_shells": {"Pd 4d": {"electrons_per_atom": 9.3, "centre_eV": -3.13, "lower_mark_eV": -5.1, "upper_mark_eV": -1.3}, "Zn 3d": {"electrons_per_atom": 10.0, "centre_eV": -6.88, "lower_mark_eV": -7.0, "upper_mark_eV": -6.3}, "Sb 5s": {"electrons_per_atom": 1.7, "centre_eV": -9.23, "lower_mark_eV": -11.0, "upper_mark_eV": -2.9}, "Sb 5p": {"electrons_per_atom": 3.1, "centre_eV": -3.23, "lower_mark_eV": -5.9, "upper_mark_eV": -0.6}, "As 4s": {"electrons_per_atom": 1.7, "centre_eV": -11.27, "lower_mark_eV": -12.2, "upper_mark_eV": -4.3}, "As 4p": {"electrons_per_atom": 3.4, "centre_eV": -3.6, "lower_mark_eV": -5.7, "upper_mark_eV": -0.6}}, "states_at_the_fermi_level_per_eV_per_atom": 0.36, "mean_states_per_eV_per_atom_in_ranges_from_the_fermi_level": {"−1.5 to 0 eV": 0.71, "−0.3 to 0 eV": 0.48, "0 to 0.3 eV": 0.36, "0 to 1.5 eV": 0.36}, "shares_at_the_fermi_level_percent": {"Pd 4d": 35, "As 4p": 22, "Sb 5p": 20, "Sb 5s": 3, "As 4s": 1, "the rest": 18}, "states_at_the_fermi_level_per_eV_per_atom_of_its_element": {"Pd 4d": 0.22, "Zn 3d": 0.014, "Sb 5s": 0.067, "Sb 5p": 0.44, "As 4s": 0.024, "As 4p": 0.48}}, "structure": {"cell": {"a": 3.874, "c": 30.053}, "sites": [["Pd", "2a", 0, 0, 0], ["Pd", "4e", 0, 0, 0.1976], ["Pd", "8g", 0, 0.5, 0.0661], ["Zn", "2b", 0, 0, 0.5], ["Sb", "4e", 0, 0, 0.2869], ["As", "4e", 0, 0, 0.1154]], "relaxed_in": "r²SCAN", "starting_structure": "a calculated one from the Alexandria database"}, "ground_state": {"method": "r²SCAN", "program": "our DFT code", "energy_above_hull_meV_per_atom": 99, "magnetic_order": "none"}, "notes_on_the_results": {"notes": ["Within 1.5 eV of the Fermi level the density of states, per eV and atom and averaged over about 0.1 eV, is highest (1.17) at −1.40 eV. Within 1.5 eV of the Fermi level it is lowest (0.32) at +0.90 eV."]}, "run_times": {"this_property": ["Our DFT code, r²SCAN single point with density of states (12 atoms, 9×9×9 k-mesh, 17×17×17 k-mesh for the density of states): 82 s on 16 vCPUs (Intel Xeon)."]}}